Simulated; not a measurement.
{"film": "Mo", "face": "Mo(110)", "precursor": "Mo(CH2CHCH2)Cp(CO)2", "co_reactants": ["O2", "H2"], "abbreviations": {"CpH": "cyclopentadiene, C5H6", "Cp": "cyclopentadienyl, C5H5"}, "about": "A calculated cycle of thermal atomic layer deposition (ALD), in growth on one face of the film itself, so it says nothing of nucleation on another material. Its values are calculated, and use a measurement only where they say so. The precursor and the process may never have been tried, and volatility wasn't calculated. * marks an adsorbed species, (g) a gas and (s) a solid. Formulas show which atoms are joined, and no multiple bonds.", "caveat": "In rev-vdW-DF2's tests of this slab with Cl, CO and an adatom, a finer k-mesh than the energies' moved an energy of adsorption by up to 0.03 eV (1.5%), a wider cell (where the site was the same) by 0.02 eV (0.8%), and more held layers by 0.02 eV (0.9%), where the percentages are of those energies' mean size. ", "series": ["Thermal ALD on Mo(110) with O2 and then H2, in which the metal's precursor changes", "Thermal ALD on Mo(110) from Mo(CH2CHCH2)Cp(CO)2, in which the co-reactant changes", "Thermal ALD from Mo(CH2CHCH2)Cp(CO)2 and O2 and then H2, in which the film or its face changes"], "conditions": "Mo(CH2CHCH2)Cp(CO)2 at 10 Pa for 2 s, then O2 at 100 Pa for 10 s, then H2 at 100 Pa for 10 s, each followed by 5 s in vacuum.", "method": {"slab": "The slab was cut from the crystal at rev-vdW-DF2's lattice (a = 3.149 Å), and is 6.7 Å thick, with its lowest 50% of atoms held.", "dft": "Plane-wave PAW DFT in our DFT code. Each adsorbed fragment and each step was calculated alone on a slab about 11 to 14 Å wide. Learned potentials proposed poses and paths, and rev-vdW-DF2 gave the structures and the adsorbates' harmonic vibrations. r²SCAN+rVV10, optB88-vdW and RPBE are single points on those. optB88-vdW is close kin to rev-vdW-DF2, so their agreement shows little. RPBE has no dispersion, and can leave a molecule unbound on those structures, which acts as a false barrier to its landing, so its kinetics means little for bulky precursors.", "network": "The steps were listed by rule: the loss of each ligand, the scissions of small fragments, chosen transfers of H and of ligands, and the ways to volatile products. A step outside that list may be faster. A metal complex or silane that any of our cycles doses is taken only in the pose in which it lands, even where a step makes it on the face. Some have a form that is lower by 0.2 to about 2 eV, so such a step can be far too slow. A larger ligand breaks down only by the one or two routes that a rough search with the learned potential PET-MAD found easiest, and takes H in one order. That choice matters: for one Ru precursor, adding other cycles' carbon fragments cut the growth 7 to 600 times, and the precursor's own deposition thousands of times.", "rates": "Harmonic transition-state theory, on the adsorbates' own modes less a saddle's lowest, with those under 50 cm⁻¹ raised to that, and ideal gases with their full entropy. There's no tunnelling, and equivalent paths count once. Diffusion and a molecule's landing in its adsorbed state are assumed to have no barrier. An atom joins or leaves a solid, with no barrier, as a bare adatom. On a flat face a lone one usually lies well above the solid, so the last ligand may leave more easily at a real step or island. A metal atom can also do so with one of the face's O, as at a kink, and in a further run with one halogen. Either can give etching, which may or may not be real. Where DFT's layers of a compound film's own elements, or of Al or Zn, gather into islands, atoms also pass straight between those and the solids, which can speed etching as well as growth, though a step's values are a lone adatom's. Other atoms first have to leave theirs.", "simulation": "Our own mean-field rate equations, with 15 sites a nm² and nothing fitted to measurements, ran from the clean face for up to 100 cycles. Residues can go on building up for thousands, so even a growth that isn't marked as still changing may later fall, or stop. By-products never return, one with a metal, Si or B but no C or H leaves no faster than its vapour pressure in that functional allows (where it isn't also a reactant, and the calculated solids and 100 Pa of O2 can make it up; RPBE's is often many powers of ten above the others', and can give false etching), and the face keeps its structure. In a cycle, residues stay on top and block the face, and a solid that their chemical potentials favour is only noted. The precursor was also run by itself, on the steps that all its cycles on this face share, and once more with its metal's carbides, nitrides, oxides and phosphides free to grow and one atomic layer of the film within reach. Any carbon of its own can also become graphite, with no barrier, in a third such run, and in no other. In those three its own O, and its N except on a nitride, are crowded as its other fragments are. No other solid has a surface of its own, so the model can miss the growth of an oxide that ends a real window. The cycles ended sooner only where they repeated exactly, or were very slow to integrate. Any others are marked as still changing if their deposit varied by over 5% plus 0.005 atoms a nm² in the last 30, unless they swing. A swing's mean can depend on the time steps. Bare foreign adatoms that are under 1e-20 a site name no solid, unless the face also holds islands of them, or bare carbon chains.", "crowding": "A fragment's binding weakens as in DFT's layers of it, or of one with the same two or more atoms other than H, and steeply beyond the densest, which a small cell can make too sharp for a large ligand. Any other, and NH3, is raised by the layer's spreading pressure times its van der Waals footprint, and if it's volatile by at most its binding. Any attraction in DFT's layers is left out, unless single atoms gather into islands. A gas with a calculated vapour pressure counts as volatile above 1e-4 Pa, a sharp switch that can itself start or stop the growth. Only this cycle's own layers lend their curves, so another cycle on this face may crowd the same fragment differently. A molecule that may lie on top of the layer takes almost no room, so one that evaporates slowly can pile up past a layer. A metal complex's saddle is raised as its reactants are, and any other by the mean of its two sides. There are no hydrogen bonds between unlike species, so NH3 and H2O are hindered too much. In 5678 of our rev-vdW-DF2 calculations of a fragment or a saddle in a layer of another, made after this rule was chosen, the mean rise was 0.52 eV, and 0.80 eV by this rule, whose mean error was 0.50 eV (77% of the rises' mean size). 40% of those layers were of O, CO, Cl or F, and 75% on pure metals. A full layer can jam, since a step's products need their whole size in it, which can give a false lack of growth. Growth can be very sensitive to those sizes: making one residue 7% smaller cut one cycle's a hundredfold, and giving fragments that differ only in H their own sizes, in place of one, moved some onsets by over 200 K, in several functionals alike. The model also assumes that H crowds only H, that bare metal atoms crowd only each other, that a co-reactant's own O, N, halogen, Si, B, Al or Zn species crowd only each other (but for O beside a halide or oxide precursor), and that all the rest crowd each other. In DFT's layers those groups do crowd each other. The assumption stands in for a real layer's defects and for reactions on top of it, so the groups' amounts can add up to more than a real face holds. One further run has a single group. Where a layer was calculated in two cells, and its lone fragment binds more strongly in the wider one than in the narrower, that gain is left out, as is any smaller repulsion."}, "checks_against_measurements": ["This model missed our pass mark against published processes (70% of each outcome right, and temperatures within 50 K, better than guessing their median and 75% in order). So did an earlier version, whose cases guided its changes. It ran at its own doses, on flat faces, and is fitted to no case, but wasn't built blind to any. Growth counted, self-limited or not, at any temperature that the paper tried, unless one foreign solid stayed favoured. The figures are rev-vdW-DF2's. Its new cases are too few for a pass. Of 6 processes that grew the metal, it grew it in 3, but all of those are just old cases with one more dose. In 6 that grew an oxide or a nitride, it grew no metal, but nothing else either. For 7 precursors, its temperatures of decomposition were a mean 219 K from the published ones (42% of the absolute temperature; +162 K with its sign), or 120 K (23%; +40 K) if their carbon can become graphite, against 85 K for guessing their median. Many of the published ones are only upper bounds, and one is disputed. On the old cases, which are no test of the changes, it grew the metal in 19 of the 24 that did (RPBE in 4, and rev-vdW-DF2 in 2 if every adsorbate crowds every other), and wrongly in 3 of the 11 that didn't. It was off by 78 K (16%; +58 K) in 18 lowest reported temperatures of growth, against 47 K for guessing, and by 267 K (50%; +255 K) in 8 of decomposition, or 126 K (24%; +37 K) with graphite, against 86 K. Temperatures outside 50 to 650 °C count as those ends, and without graphite 9 of the 15 precursors didn't decompose below 650 °C. Most of the processes that grew the metal burn the ligands of Ru, Rh or Ir, and none confirms the model's growth from a chloride, or of a silicide or an aluminide.", "Against the tabulated enthalpies of 26 whole reactions of 12 precursors (halides, carbonyls and RuO₄), for each molecule of precursor, the mean absolute error was 1.57 eV (47% of the mean size) in rev-vdW-DF2, 1.59 (47%) in r²SCAN+rVV10, 1.94 (57%) in optB88-vdW and 1.76 (52%) in RPBE. Every one was too far uphill in every method, so the methods' spread doesn't show this error. VASP repeated three of them in all but RPBE, and was a further 0.05 to 0.36 eV uphill (2% to 13% of the error). In rev-vdW-DF2, 93 differences between them of over 0.3 eV (5.1 on average) were 15% off, and 95% had the right sign. So rev-vdW-DF2 missed our pass mark (0.5 eV and 15%). For 3 that burn two precursors' ligands, the mean absolute error was 5.53 eV (8.9% of the mean size) in rev-vdW-DF2, 4.46 (7.1%) in r²SCAN+rVV10, 5.67 (9.1%) in optB88-vdW and 4.88 (7.8%) in RPBE. So rev-vdW-DF2 missed our pass mark (the same).", "Against 15 barriers of small molecules on Ru, Rh, Ir and NiAl, derived from measurements (three are those of functionals that match molecular beams, one of them RPBE), the mean absolute error was 0.41 eV (46% of the mean size) in rev-vdW-DF2, 0.50 (55%) in r²SCAN+rVV10, 0.35 (39%) in optB88-vdW and 0.16 (18%) in RPBE. On average rev-vdW-DF2 put the 7 from the gas 0.56 eV (77%) too low, the 5 splittings on the surface 0.29 eV (31%) too low and the 3 recombinations 0.28 eV (22%) too high. In rev-vdW-DF2, 29 differences between them of over 0.2 eV (0.87 on average) were 58% off, and 86% had the right sign. So rev-vdW-DF2 missed our pass mark (0.2 eV and 25%, with differences under 50% off and 85% right in sign). RPBE met it. Trends between faces are barely tested. No measured case had a halogen, a precursor or a large ligand, or was on Mo or a silicide.", "Against 9 binding energies of H, O and small molecules on Ru, Rh and Ir, derived from measurements, the mean absolute error was 0.33 eV (29% of the mean size) in rev-vdW-DF2, 0.49 (43%) in r²SCAN+rVV10, 0.33 (29%) in optB88-vdW and 0.29 (25%) in RPBE. In rev-vdW-DF2, all of them were too strong. RPBE's error is mostly that of NH₃ and two alkanes, which it binds too weakly or not at all. In rev-vdW-DF2, 7 differences between them of over 0.2 eV (0.61 on average) were 25% off, and 100% had the right sign. So rev-vdW-DF2 missed our pass mark (0.2 eV and 25%, with differences under 50% off and 85% right in sign). Trends between faces are barely tested. No measured case had a halogen, a precursor or a large ligand, or was on Mo or a compound."], "this_network": {"fragments": 95, "steps": {"with a saddle": 170, "with no saddle on their lowest proposed path": 2, "with an estimated top": 8}, "layers": 13}, "how_steps_are_given": "Each functional's list is the reaction energy and the barrier (electronic, in eV), and log10 of the rate constant per second at 200, 300 and 400 °C. All are for the bare face, and count from reactants that lie apart, so crowding changes them. A rate is the constant times each reactant's coverage, and a landing's is for one site at its dose's pressure. The bonds and the prefactor are rev-vdW-DF2's, and the prefactor goes with the electronic barrier at 300 °C. The lists of fastest steps rank only scissions, chosen transfers and desorption, and not additions or most other reverse steps, which may be faster.", "cycle": {"simulation": "rev-vdW-DF2's at 375 °C", "outcome": "self-limited growth", "its last cycle's balance for each Mo atom, to two figures, without traces but with side reactions, which an endless supply of gas can make huge": "Mo(CH2CHCH2)Cp(CO)2(g) + 9.4 O2(g) → Mo(s) + 9.9 CO2(g) + 0.085 CO(g) + 4.1 H2(g) + 0.93 H2O(g)", "route": "One closed route along that cycle's net flows, for one unit of Mo. Others run beside it, so its net reaction needn't be the balance. On balance this route takes up no H2.", "net": {"reaction": "Mo(CH2CHCH2)Cp(CO)2(g) + 9 O2(g) → Mo(s) + 10 CO2(g) + 5 H2(g)", "electronic energy, and free energy at 200, 300 and 400 °C with each gas at 1 bar, in eV": {"rev-vdW-DF2": [-36.32, -39.47, -40.0, -40.55], "r²SCAN+rVV10": [-35.57, -38.73, -39.26, -39.8], "optB88-vdW": [-36.43, -39.58, -40.12, -40.66], "RPBE": [-36.02, -39.18, -39.71, -40.25]}, "agreement": "The functionals agree on the sign at 300 °C, where they differ by up to 0.86 eV, or 2% of its mean size.", "by_other_methods": {"about": "Enthalpy at 298 K, partly from measurement. The gases and the solid's free atoms are in each method, in Gaussians, with rev-vdW-DF2's vibrations. The atoms condense by their elements' measured enthalpies of sublimation (CRC Handbook, 2000), and a compound forms from its elements in rev-vdW-DF2. It has no spin–orbit coupling, whose lowering of a heavy atom would put deposition further downhill. No rate or simulation uses it. Against the tabulated enthalpies of 12 reductions of gaseous halides and oxides by H₂, the mean absolute error was 0.46 eV (20% of the mean size) in ωB97M-V, 0.55 (23%) in ωB97M(2) and 0.35 (15%) in CCSD(T). So ωB97M-V missed our pass mark (0.5 eV and 15%). On the 26 reactions by which the slabs' methods were checked, the mean absolute error was 0.72 eV (21% of the mean size) in ωB97M-V, 0.85 (25%) in ωB97M(2) and 0.32 (9.4%) in CCSD(T). On the 3 that burn ligands, the mean absolute error was 1.68 eV (2.7% of the mean size) in ωB97M-V, 1.68 (2.7%) in ωB97M(2) and 0.32 (2.1%) in CCSD(T) (on the 1 that gave a value). No scored case had Rh or Ir.", "enthalpy_at_25_°C_eV": {"CCSD(T)": -39.0, "ωB97M-V": -38.75, "ωB97M(2)": -38.36}}}, "doses": [{"dose": "Mo(CH2CHCH2)Cp(CO)2", "sum": "Mo(CH2CHCH2)Cp(CO)2(g) → MoCp(CO)2* + 5/2 H2(g) + 3/2 C2*", "steps": [{"step": "Mo(CH2CHCH2)Cp(CO)2(g) → Mo(CH2CHCH2)Cp(CO)2*", "rev-vdW-DF2": [-5.17, 0.0, 3.7, 3.7, 3.6], "r²SCAN+rVV10": [-5.74, 0.0, 3.7, 3.7, 3.6], "optB88-vdW": [-4.85, 0.0, 3.7, 3.7, 3.6], "RPBE": [-2.33, 0.0, 3.7, 3.7, 3.6]}, {"step": "Mo(CH2CHCH2)Cp(CO)2* → MoCp(CO)2* + CH2CHCH2*", "note": "Its top isn't a converged saddle, but is held where a learned potential's was.", "rev-vdW-DF2": [-1.34, 0.14, 11.3, 11.6, 11.8], "r²SCAN+rVV10": [-1.46, 0.15, 11.2, 11.5, 11.7], "optB88-vdW": [-1.33, 0.1, 11.7, 11.9, 12.1], "RPBE": [-1.49, 0.12, 11.5, 11.7, 11.9], "log10_prefactor": 12.8}, {"step": "CH2CHCH2* → CH2CHCH* + H*", "rev-vdW-DF2": [-0.37, 0.53, 9.2, 10.0, 10.6], "r²SCAN+rVV10": [-0.41, 0.58, 8.7, 9.6, 10.3], "optB88-vdW": [-0.37, 0.54, 9.1, 9.9, 10.5], "RPBE": [-0.35, 0.57, 8.9, 9.7, 10.4], "bonds_at_the_saddle": "C–H 1.76 Å", "log10_prefactor": 14.7}, {"step": "CH2CHCH* → CHCHCH* + H*", "rev-vdW-DF2": [-0.43, 0.39, 10.3, 10.8, 11.2], "r²SCAN+rVV10": [-0.51, 0.4, 10.2, 10.7, 11.1], "optB88-vdW": [-0.37, 0.41, 10.0, 10.6, 11.0], "RPBE": [-0.35, 0.4, 10.1, 10.7, 11.1], "bonds_at_the_saddle": "C–H 1.53 Å", "log10_prefactor": 14.2}, {"step": "CHCHCH* → C2H2* + CH*", "rev-vdW-DF2": [-1.16, 0.17, 11.2, 11.5, 11.7], "r²SCAN+rVV10": [-1.32, 0.15, 11.5, 11.8, 11.9], "optB88-vdW": [-1.18, 0.18, 11.1, 11.5, 11.7], "RPBE": [-1.22, 0.16, 11.4, 11.6, 11.9], "bonds_at_the_saddle": "C–C 1.84 Å", "log10_prefactor": 13.1}, {"step": "C2H2* → CHC* + H*", "rev-vdW-DF2": [-0.03, 1.07, 3.5, 5.3, 6.5], "r²SCAN+rVV10": [-0.08, 1.12, 3.0, 4.8, 6.1], "optB88-vdW": [-0.01, 1.1, 3.2, 5.0, 6.3], "RPBE": [0.01, 1.12, 3.0, 4.9, 6.2], "bonds_at_the_saddle": "C–H 1.69 Å", "log10_prefactor": 14.7}, {"step": "CHC* → C2* + H*", "rev-vdW-DF2": [-0.15, 1.0, 3.8, 5.5, 6.6], "r²SCAN+rVV10": [-0.21, 1.02, 3.6, 5.3, 6.5], "optB88-vdW": [-0.14, 1.05, 3.3, 5.1, 6.3], "RPBE": [-0.1, 1.05, 3.3, 5.0, 6.3], "bonds_at_the_saddle": "C–H 1.39 Å", "log10_prefactor": 14.3}, {"step": "CH* → C* + H*", "rev-vdW-DF2": [-0.01, 1.11, 2.3, 4.2, 5.5], "r²SCAN+rVV10": [-0.03, 1.18, 1.5, 3.5, 4.9], "optB88-vdW": [0.04, 1.17, 1.6, 3.6, 5.0], "RPBE": [0.16, 1.24, 0.9, 3.0, 4.5], "bonds_at_the_saddle": "C–H 1.53 Å", "log10_prefactor": 13.9}, {"step": "2 C* → C2*", "times": "1/2", "rev-vdW-DF2": [-0.13, 1.65, -4.3, -1.3, 0.9], "r²SCAN+rVV10": [-0.1, 1.72, -5.0, -1.9, 0.4], "optB88-vdW": [-0.21, 1.57, -3.5, -0.6, 1.4], "RPBE": [-0.35, 1.39, -1.5, 1.1, 2.8], "bonds_at_the_saddle": "C–C 2.06 Å", "log10_prefactor": 13.2}, {"step": "2 H* → H2*, with no saddle by assumption", "times": "5/2", "note": "Many starts of H2* fell apart as they relaxed on the learned potential PET-MAD, so the simulation lets it split and rejoin with no saddle, beside any path that has one. DFT didn't test that.", "reaction_energy_eV": {"rev-vdW-DF2": 1.01, "r²SCAN+rVV10": 1.13, "optB88-vdW": 0.99, "RPBE": 0.95}}, {"step": "H2* → H2(g)", "times": "5/2", "rev-vdW-DF2": [0.4, 0.4, 10.5, 11.1, 11.6], "r²SCAN+rVV10": [0.49, 0.49, 9.5, 10.3, 10.9], "optB88-vdW": [0.35, 0.35, 11.0, 11.6, 11.9], "RPBE": [0.21, 0.21, 12.6, 12.8, 13.0], "log10_prefactor": 14.7}]}, {"dose": "O2", "sum": "MoCp(CO)2* + 9 O2(g) + 3/2 C2* → Mo(s) + 10 CO2(g) + 5/2 H2(g)", "steps": [{"step": "MoCp(CO)2* → MoCp(CO)* + CO*", "rev-vdW-DF2": [0.77, 0.92, 3.3, 5.1, 6.3], "r²SCAN+rVV10": [0.76, 0.96, 2.9, 4.7, 5.9], "optB88-vdW": [0.88, 0.9, 3.5, 5.2, 6.4], "RPBE": [1.12, 1.12, 2.6, 4.5, 5.9], "bonds_at_the_saddle": "Mo–C 2.69 Å", "log10_prefactor": 13.1}, {"step": "MoCp(CO)* → Mo(CO)* + (Cp)*", "rev-vdW-DF2": [0.33, 0.97, 2.0, 3.9, 5.2], "r²SCAN+rVV10": [0.4, 1.03, 1.5, 3.4, 4.8], "optB88-vdW": [0.27, 0.94, 2.4, 4.2, 5.5], "RPBE": [0.15, 0.94, 2.5, 4.2, 5.5], "bonds_at_the_saddle": "Mo–C 3.12 Å", "log10_prefactor": 12.5}, {"step": "(Cp)* → CHCHCHCHCH*", "rev-vdW-DF2": [-0.53, 0.63, 6.7, 7.8, 8.6], "r²SCAN+rVV10": [-0.61, 0.65, 6.6, 7.7, 8.5], "optB88-vdW": [-0.52, 0.66, 6.4, 7.6, 8.4], "RPBE": [-0.46, 0.69, 6.2, 7.4, 8.2], "bonds_at_the_saddle": "C–C 2.00 Å", "log10_prefactor": 13.4}, {"step": "CHCHCHCHCH* → CHCHCCHCH* + H*", "rev-vdW-DF2": [-0.44, 0.43, 10.5, 11.0, 11.4], "r²SCAN+rVV10": [-0.53, 0.4, 10.7, 11.2, 11.6], "optB88-vdW": [-0.42, 0.48, 9.9, 10.5, 11.0], "RPBE": [-0.38, 0.49, 9.8, 10.5, 10.9], "bonds_at_the_saddle": "C–H 1.54 Å", "log10_prefactor": 14.8}, {"step": "CHCHCCHCH* → CHCHCCH* + CH*", "rev-vdW-DF2": [-0.7, 0.56, 7.8, 8.7, 9.4], "r²SCAN+rVV10": [-0.83, 0.51, 8.3, 9.2, 9.8], "optB88-vdW": [-0.64, 0.67, 6.5, 7.7, 8.6], "RPBE": [-0.72, 0.61, 7.2, 8.2, 9.0], "bonds_at_the_saddle": "C–C 1.90 Å", "log10_prefactor": 13.6}, {"step": "CHCHCCH* → C2H2* + CHC*", "rev-vdW-DF2": [-0.95, 0.41, 8.9, 9.6, 10.1], "r²SCAN+rVV10": [-1.09, 0.4, 9.0, 9.7, 10.2], "optB88-vdW": [-0.95, 0.46, 8.4, 9.2, 9.8], "RPBE": [-0.97, 0.46, 8.4, 9.2, 9.8], "bonds_at_the_saddle": "C–C 1.85 Å", "log10_prefactor": 13.2}, {"step": "Mo(CO)* → Mo* + CO*", "rev-vdW-DF2": [0.2, 0.2, 11.1, 11.5, 11.8], "r²SCAN+rVV10": [0.17, 0.2, 10.9, 11.4, 11.7], "optB88-vdW": [0.16, 0.16, 11.9, 12.1, 12.3], "RPBE": [0.12, 0.12, 12.6, 12.9, 13.1], "bonds_at_the_saddle": "Mo–C 2.77 Å", "log10_prefactor": 13.3}, {"step": "O2(g) → O2*", "times": "9", "rev-vdW-DF2": [-1.65, 0.0, 5.2, 5.1, 5.1], "r²SCAN+rVV10": [-1.42, 0.0, 5.2, 5.1, 5.1], "optB88-vdW": [-1.7, 0.0, 5.2, 5.1, 5.1], "RPBE": [-1.24, 0.0, 5.2, 5.1, 5.1]}, {"step": "C2H2* → CHC* + H*", "values": "as above"}, {"step": "CHC* → C2* + H*", "times": "2", "values": "as above"}, {"step": "O2* → 2 O*, with no saddle by assumption", "times": "9", "note": "Many starts of O2* fell apart as they relaxed on the learned potential PET-MAD, so the simulation lets it split and rejoin with no saddle, beside any path that has one. DFT didn't test that.", "reaction_energy_eV": {"rev-vdW-DF2": -6.85, "r²SCAN+rVV10": -7.38, "optB88-vdW": -6.89, "RPBE": -6.29}}, {"step": "C2* + O* → CCO*", "times": "7/2", "rev-vdW-DF2": [2.17, 2.7, -15.2, -10.2, -6.7], "r²SCAN+rVV10": [2.36, 2.87, -17.0, -11.7, -8.0], "optB88-vdW": [2.22, 2.74, -15.7, -10.6, -7.0], "RPBE": [1.98, 2.7, -15.2, -10.2, -6.7], "bonds_at_the_saddle": "C–O 1.58 Å", "log10_prefactor": 13.5}, {"step": "CCO* → CO* + C*", "times": "7/2", "rev-vdW-DF2": [-0.3, 0.84, 4.9, 6.4, 7.5], "r²SCAN+rVV10": [-0.37, 0.89, 4.4, 6.1, 7.2], "optB88-vdW": [-0.3, 0.79, 5.4, 6.9, 7.9], "RPBE": [-0.23, 0.64, 7.0, 8.2, 9.1], "bonds_at_the_saddle": "C–C 1.78 Å", "log10_prefactor": 13.9}, {"step": "CH* + O* → HCO*", "rev-vdW-DF2": [1.84, 2.14, -9.7, -5.7, -2.9], "r²SCAN+rVV10": [2.01, 2.3, -11.4, -7.1, -4.1], "optB88-vdW": [1.86, 2.13, -9.7, -5.7, -2.9], "RPBE": [1.83, 2.15, -9.9, -5.8, -3.0], "bonds_at_the_saddle": "C–O 1.76 Å", "log10_prefactor": 13.1}, {"step": "HCO* → CO* + H*", "rev-vdW-DF2": [-0.12, 0.67, 7.5, 8.6, 9.4], "r²SCAN+rVV10": [-0.16, 0.69, 7.3, 8.4, 9.2], "optB88-vdW": [-0.1, 0.7, 7.2, 8.3, 9.2], "RPBE": [-0.27, 0.53, 9.0, 9.8, 10.4], "bonds_at_the_saddle": "C–H 1.42 Å", "log10_prefactor": 14.5}, {"step": "C* + O* → CO*", "times": "7/2", "rev-vdW-DF2": [1.73, 2.56, -13.8, -9.0, -5.7], "r²SCAN+rVV10": [1.88, 2.79, -16.1, -11.0, -7.4], "optB88-vdW": [1.71, 2.54, -13.5, -8.8, -5.5], "RPBE": [1.4, 2.42, -12.3, -7.8, -4.7], "bonds_at_the_saddle": "C–O 1.88 Å", "log10_prefactor": 13.5}, {"step": "CO* + O* → CO2*", "times": "10", "rev-vdW-DF2": [1.47, 1.74, -5.9, -2.7, -0.4], "r²SCAN+rVV10": [1.56, 1.86, -7.2, -3.8, -1.3], "optB88-vdW": [1.51, 1.76, -6.1, -2.8, -0.5], "RPBE": [1.58, 1.77, -6.2, -2.9, -0.6], "bonds_at_the_saddle": "C–O 1.66 Å", "log10_prefactor": 12.6}, {"step": "CO2* → CO2(g)", "times": "10", "rev-vdW-DF2": [1.55, 1.55, 0.1, 3.0, 5.0], "r²SCAN+rVV10": [1.77, 1.77, -2.2, 1.0, 3.3], "optB88-vdW": [1.54, 1.54, 0.2, 3.1, 5.1], "RPBE": [0.58, 0.58, 10.5, 11.6, 12.3], "log10_prefactor": 16.7}, {"step": "2 H* → H2*, with no saddle by assumption", "times": "5/2", "values": "as above"}, {"step": "H2* → H2(g)", "times": "5/2", "values": "as above"}, {"step": "Mo* → Mo(s)", "reaction_energy_eV": {"rev-vdW-DF2": -1.12, "r²SCAN+rVV10": -1.18, "optB88-vdW": -1.03, "RPBE": -0.99}}]}]}, "competing_reactions": {"fastest_steps_of_each_reactant_and_ligand": {"Mo(CH2CHCH2)Cp(CO)2*": [{"step": "Mo(CH2CHCH2)Cp(CO)2* → MoCp(CO)2* + CH2CHCH2*", "values": "as above"}, {"step": "Mo(CH2CHCH2)Cp(CO)2* → Mo(CH2CHCH)Cp(CO)2* + H*", "rev-vdW-DF2": [-1.14, 0.46, 9.8, 10.5, 11.0], "r²SCAN+rVV10": [-1.17, 0.46, 9.8, 10.5, 10.9], "optB88-vdW": [-1.14, 0.51, 9.3, 10.1, 10.6], "RPBE": [-1.17, 0.54, 9.0, 9.8, 10.4], "bonds_at_the_saddle": "C–H 1.59 Å", "log10_prefactor": 14.5}, {"step": "Mo(CH2CHCH2)Cp(CO)2* → Mo(CH2CHCH2)Cp(CO)* + CO*", "rev-vdW-DF2": [-0.02, 0.38, 8.9, 9.7, 10.2], "r²SCAN+rVV10": [-0.06, 0.42, 8.5, 9.3, 9.9], "optB88-vdW": [-0.1, 0.35, 9.3, 9.9, 10.4], "RPBE": [-0.27, 0.4, 8.7, 9.5, 10.0], "bonds_at_the_saddle": "Mo–C 2.74 Å", "log10_prefactor": 13.0}, {"step": "Mo(CH2CHCH2)Cp(CO)2* → Mo(CH2CHCH2)Cp(CO)2(g)", "rev-vdW-DF2": [5.17, 5.17, -35.8, -26.0, -19.1], "r²SCAN+rVV10": [5.74, 5.74, -41.9, -31.0, -23.4], "optB88-vdW": [4.85, 4.85, -32.4, -23.2, -16.7], "RPBE": [2.33, 2.33, -5.5, -1.0, 2.2], "log10_prefactor": 19.5}], "O2*": [{"step": "O2* → 2 O*", "rev-vdW-DF2": [-6.85, 0.08, 11.6, 11.7, 11.8], "r²SCAN+rVV10": [-7.38, 0.05, 11.9, 12.0, 12.1], "optB88-vdW": [-6.89, 0.08, 11.6, 11.8, 11.9], "RPBE": [-6.29, 0.14, 11.0, 11.2, 11.4], "bonds_at_the_saddle": "O–O 1.30 Å", "log10_prefactor": 12.4}, {"step": "O2* → O2(g)", "rev-vdW-DF2": [1.65, 1.65, -1.2, 1.7, 3.7], "r²SCAN+rVV10": [1.42, 1.42, 1.2, 3.7, 5.4], "optB88-vdW": [1.7, 1.7, -1.8, 1.2, 3.3], "RPBE": [1.24, 1.24, 3.1, 5.3, 6.8], "log10_prefactor": 16.2}], "H2*": [{"step": "H2* → 2 H*", "rev-vdW-DF2": [-1.01, 0.07, 12.9, 12.9, 13.0], "r²SCAN+rVV10": [-1.13, 0.05, 13.0, 13.1, 13.1], "optB88-vdW": [-0.99, 0.09, 12.7, 12.8, 12.8], "RPBE": [-0.95, 0.07, 12.9, 12.9, 12.9], "bonds_at_the_saddle": "H–H 1.02 Å", "log10_prefactor": 13.5}, {"step": "H2* → H2(g)", "values": "as above"}], "CH2CHCH2*": [{"step": "CH2CHCH2* → CH2CHCH* + H*", "values": "as above"}, {"step": "CH2CHCH2* + O* → CH2CHCH* + OH*", "rev-vdW-DF2": [0.74, 1.36, -0.3, 2.0, 3.7], "r²SCAN+rVV10": [0.76, 1.41, -0.9, 1.5, 3.3], "optB88-vdW": [0.75, 1.43, -1.1, 1.4, 3.2], "RPBE": [0.76, 1.41, -0.9, 1.6, 3.3], "bonds_at_the_saddle": "C–H 1.55 Å, H–O 1.22 Å", "log10_prefactor": 14.0}], "(Cp)*": [{"step": "(Cp)* → CHCHCHCHCH*", "values": "as above"}, {"step": "(Cp)* → cyclo[CCHCHCHCH]* + H*", "rev-vdW-DF2": [-0.31, 0.75, 6.2, 7.3, 8.2], "r²SCAN+rVV10": [-0.41, 0.75, 6.2, 7.4, 8.2], "optB88-vdW": [-0.29, 0.8, 5.7, 6.9, 7.8], "RPBE": [-0.27, 0.78, 5.9, 7.1, 8.0], "bonds_at_the_saddle": "C–H 1.51 Å", "log10_prefactor": 14.0}, {"step": "(Cp)* + O* → cyclo[CCHCHCHCH]* + OH*", "rev-vdW-DF2": [0.81, 1.51, -2.2, 0.4, 2.3], "r²SCAN+rVV10": [0.76, 1.51, -2.2, 0.4, 2.3], "optB88-vdW": [0.82, 1.55, -2.6, 0.1, 2.0], "RPBE": [0.83, 1.5, -2.1, 0.5, 2.4], "bonds_at_the_saddle": "C–H 1.58 Å, H–O 1.16 Å", "log10_prefactor": 13.7}], "CO*": [{"step": "CO* → C* + O*", "rev-vdW-DF2": [-1.73, 0.83, 3.9, 5.4, 6.4], "r²SCAN+rVV10": [-1.88, 0.9, 3.1, 4.7, 5.8], "optB88-vdW": [-1.71, 0.82, 4.0, 5.4, 6.4], "RPBE": [-1.4, 1.03, 1.8, 3.6, 4.9], "bonds_at_the_saddle": "C–O 1.88 Å", "log10_prefactor": 12.7}, {"step": "CO* → CO(g)", "rev-vdW-DF2": [1.97, 1.97, -4.7, -1.1, 1.4], "r²SCAN+rVV10": [2.17, 2.17, -6.7, -2.8, -0.1], "optB88-vdW": [1.91, 1.91, -4.0, -0.5, 1.8], "RPBE": [1.45, 1.45, 0.9, 3.5, 5.3], "log10_prefactor": 16.2}]}, "the_precursor_alone": {"about": "One dose and purge of the precursor on the clean face at 400 °C, in rev-vdW-DF2's simulation.", "gases_given_off_less_taken_up_per_nm2": {"H2(g)": 4.1, "Mo(CH2CHCH2)Cp(CO)2(g)": -1.6}, "left_on_each_nm2": {"C2*": 2.4, "MoCp(CO)2*": 1.5, "C*": 0.51, "O*": 0.16}, "one_of_its_routes": "Mo(CH2CHCH2)Cp(CO)2(g) → MoCp(CO)2* + 5/2 H2(g) + 3/2 C2*", "steps": [{"step": "Mo(CH2CHCH2)Cp(CO)2(g) → Mo(CH2CHCH2)Cp(CO)2*", "values": "as above"}, {"step": "Mo(CH2CHCH2)Cp(CO)2* → MoCp(CO)2* + CH2CHCH2*", "values": "as above"}, {"step": "CH2CHCH2* → CH2CHCH* + H*", "values": "as above"}, {"step": "CH2CHCH* → CHCHCH* + H*", "values": "as above"}, {"step": "CHCHCH* → C2H2* + CH*", "values": "as above"}, {"step": "C2H2* → CHC* + H*", "values": "as above"}, {"step": "CHC* → C2* + H*", "values": "as above"}, {"step": "CH* → C* + H*", "values": "as above"}, {"step": "2 C* → C2*", "times": "1/2", "values": "as above"}, {"step": "2 H* → H2*, with no saddle by assumption", "times": "5/2", "values": "as above"}, {"step": "H2* → H2(g)", "times": "5/2", "values": "as above"}]}, "by_thermodynamics": {"about": "Each reactant's most favourable overall reaction by itself or with the film, whatever its rate, among the calculated solids and this network's gases, by rev-vdW-DF2's free energy at 300 °C.", "Mo(CH2CHCH2)Cp(CO)2": {"reaction": "20 Mo(s) + Mo(CH2CHCH2)Cp(CO)2(g) → 10 Mo2C(s) + MoO2(s) + 5 H2(g)", "electronic energy, and free energy at 200, 300 and 400 °C with each gas at 1 bar, in eV": {"rev-vdW-DF2": [-9.21, -12.23, -12.58, -12.96], "r²SCAN+rVV10": [-8.45, -11.48, -11.83, -12.21], "optB88-vdW": [-8.87, -11.89, -12.24, -12.62], "RPBE": [-5.31, -8.34, -8.69, -9.06]}, "agreement": "The functionals agree on the sign at 300 °C, where they differ by up to 3.89 eV, or 34% of its mean size."}, "O2": {"reaction": "Mo(s) + O2(g) → MoO2(s)", "electronic energy, and free energy at 200, 300 and 400 °C with each gas at 1 bar, in eV": {"rev-vdW-DF2": [-6.27, -5.32, -5.13, -4.94], "r²SCAN+rVV10": [-6.48, -5.53, -5.34, -5.15], "optB88-vdW": [-6.56, -5.61, -5.42, -5.23], "RPBE": [-5.19, -4.23, -4.04, -3.86]}, "agreement": "The functionals agree on the sign at 300 °C, where they differ by up to 1.38 eV, or 28% of its mean size."}, "H2": "none"}, "decomposition_in_the_gas": {"method": "Single points in Gaussian bases in our DFT code, on PBE0-D3(BJ) structures, for the single steps that a search with the learned potential OrbMol-v2 found likeliest. Saddles have transition-state theory's rates, and bonds that break without one a ceiling, from rejoining at every collision. The rates are for 10 Pa of the vapour in 100 Pa of N2, and are forward ones alone, so less is lost where the products rejoin. Surfaces, chains and routes of several steps aren't counted, and can be far faster. Against 5 measured rates of silanes' and aluminium alkyls' eliminations at high pressure, the rates were off by a mean factor of 18.1 in ωB97M-V, 19.8 in PBE0-D3(BJ) and 86.0 in r²SCAN-D4. As free-energy barriers, in ωB97M-V, 8 differences between them of over 0.2 eV (0.68 on average) were 29% off, and 100% had the right sign. So ωB97M-V missed our pass mark (tenfold, with differences under 50% off and 85% right in sign). No transition metal's rate was checked, nor the slowing at low pressure. These rates aren't in the simulation.", "Mo(CH2CHCH2)Cp(CO)2": {"fastest_at_400_°C": "Mo(CH2CHCH2)Cp(CO)2 → Mo(CH2CHCH2)Cp(CO) + CO", "log10 of a ceiling on the calculated channels' forward rate per second at 200, 300 and 400 °C": {"ωB97M-V": [-2.1, 1.5, 4.0], "PBE0-D3(BJ)": [-6.0, -1.7, 1.3], "r²SCAN-D4": [-6.8, -2.4, 0.7], "ωB97M(2)": [-4.1, -0.2, 2.6], "CCSD(T)": [-3.4, 0.4, 3.1]}}, "O2": {"fastest_at_400_°C": "O2 → 2 O", "log10 of a ceiling on the calculated channels' forward rate per second at 200, 300 and 400 °C": {"ωB97M-V": [-48.3, -38.7, -32.0], "PBE0-D3(BJ)": [-49.1, -39.4, -32.5], "r²SCAN-D4": [-51.4, -41.2, -34.1], "ωB97M(2)": [-47.9, -38.4, -31.7], "CCSD(T)": [-45.8, -36.6, -30.2]}}, "H2": {"fastest_at_400_°C": "H2 → 2 H", "log10 of a ceiling on the calculated channels' forward rate per second at 200, 300 and 400 °C": {"ωB97M-V": [-39.8, -31.6, -25.8], "PBE0-D3(BJ)": [-38.0, -30.1, -24.5], "r²SCAN-D4": [-39.4, -31.3, -25.6], "ωB97M(2)": [-39.8, -31.6, -25.8], "CCSD(T)": [-40.2, -31.9, -26.1]}}}}, "simulated_growth": {"about": "Simulated every 25 °C. Growth is the metal's atoms a nm² in the last cycle, and counts from 0.15. It's unlimited, as in chemical vapour deposition, if it's over 30 or if a dose of the precursor by itself still deposits over a quarter as much after 200 to 1,900 s of it, on the shared steps, which lack any traps or routes that this cycle's add. That deposit may then still be changing, by tenfold or more. What one reactant deposits otherwise is named at about that share, and etching is a net loss of the metal. Such rates assume an endless supply of gas. Self-limited growth needn't be saturated, since the cycle may clear the residues that stop a reactant by itself. A window is where growth is self-limited, the metal's share of the deposit is within 9 at.% of the film's, the precursor doesn't go on depositing with its residues, and no foreign solid is named. One is named only if it's favoured at the end of every dose (in unlimited growth, of the precursor's), among the elements and the incomplete set of compounds, nearly all binary, that were calculated. The face also has to hold over one atom a nm² of each of its foreign elements, even if only in whole ligands, so a solid may be favoured within a window too. Of several, the one that gains most for each of its atoms is named, though another may be more stable. Where the cycles swing, and no solid passes that test in all of them, one that passes it in over half of them is named. All four functionals put every checked deposition from a halide, a carbonyl or RuO4 too far uphill, by about half of its enthalpy's mean size, so a lack of growth, or etching, may be false even where they agree.", "doubt": "As the precursor lands, a ligand already lets go of much of its hold on the metal, so its binding includes that, and its first barriers aren't those of the whole molecule. Whether a search finds such a form is partly chance, and can make similar precursors' binding differ by over 2 eV. The precursor's carbon has no sink in the model's main runs, so any that stays shuts the face, and limits the growth by assumption. A lack of deposition by the precursor alone, or a window's upper end, is therefore no sign that it's stable. In the other limit, if its carbon can also become graphite with no barrier, which may be too easy, the precursor alone first goes on depositing at 525 °C in rev-vdW-DF2. Only bare C atoms and chains become graphite, so any other fragments can jam the face, and delay that by over 100 K. At 200 °C in r²SCAN+rVV10 the cycles don't settle, but swing, and their mean is given. Such swings need the model's uniform layer, and may not be real. Near or below the simulated amounts of O*, DFT's layers rebuild the face or react, so their saturation is unsure, and a real face may go on reacting. Whether rev-vdW-DF2 has a window rests on which adsorbates are assumed to crowd each other.", "rev-vdW-DF2": {"outcomes": {"50 to 175 °C": "no growth of Mo, with solid MoO2 favoured", "200 to 300 °C": "self-limited growth, with solid MoO2 favoured", "325 to 650 °C": "self-limited growth"}, "°C": [100, 150, 200, 250, 300, 350, 400], "Mo in a cycle": [0, 0, 1.5, 1.4, 1.3, 1.3, 1.2], "Mo from the precursor alone, with no sink for its carbon": [0, 0, 0, 0, 0, 0, 0], "Mo from the precursor alone, if its residues can form solids, and its carbon graphite, with no barrier": [0, 0, 0, 0, 0, 0, 0], "still_changing_in_the_last_cycle": "100 °C", "earlier_cycles_that_did_grow_where_the_last_doesn't,_if_ten_or_more": {"100 °C": 77, "125 °C": 24, "150 °C": 17, "175 °C": 14}, "C left in broken ligands by its first dose": [4.9, 4.8, 4.7, 4.7, 4.8, 4.8, 5.2], "at_175_°C_where_the_cycles_give_no_growth": {"left_on_each_nm2": {"O*": 16, "H*": 2.8, "MoO(Cp)*": 2.4, "MoCp(CO)2*": 0.083}, "most_limiting_step": "The face is still slowly filling with C and O, of which the doses remove less than they bring."}}, "r²SCAN+rVV10": {"outcomes": {"50 to 125 °C": "no growth of Mo, with solid MoO2 favoured", "150 °C": "self-limited growth, with solid MoO2 favoured", "175 °C": "no growth of Mo, with solid MoO2 favoured", "200 to 375 °C": "self-limited growth, with solid MoO2 favoured", "400 to 650 °C": "self-limited growth"}, "°C": [100, 150, 200, 250, 300, 350, 400], "Mo in a cycle": [0, 0.54, 0.43, 1.5, 1.4, 1.3, 1.3], "Mo from the precursor alone, with no sink for its carbon": [0, 0, 0, 0, 0, 0, 0], "Mo from the precursor alone, if its residues can form solids, and its carbon graphite, with no barrier": [0, 0, 0, 0, 0, 0, 0], "earlier_cycles_that_did_grow_where_the_last_doesn't,_if_ten_or_more": {"175 °C": 46}, "where_the_layer_swings_from_cycle_to_cycle_so_that_the_last_ones'_mean_is_given": "200 °C", "C left in broken ligands by its first dose": [4.9, 4.8, 4.7, 4.7, 4.7, 4.8, 4.9], "at_125_°C_where_the_cycles_give_no_growth": {"left_on_each_nm2": {"O*": 16, "H*": 14, "MoCp(CO)2*": 2.4}}}, "optB88-vdW": {"outcomes": {"50 to 200 °C": "no growth of Mo, with solid MoO2 favoured", "225 to 325 °C": "self-limited growth, with solid MoO2 favoured", "350 to 650 °C": "self-limited growth"}, "°C": [100, 150, 200, 250, 300, 350, 400], "Mo in a cycle": [0, 0, 0, 1.3, 1.2, 1.2, 1.2], "Mo from the precursor alone, with no sink for its carbon": [0, 0, 0, 0, 0, 0, 0], "Mo from the precursor alone, if its residues can form solids, and its carbon graphite, with no barrier": [0, 0, 0, 0, 0, 0, 0], "C left in broken ligands by its first dose": [4.9, 4.7, 4.7, 4.7, 4.8, 4.9, 5.4], "at_200_°C_where_the_cycles_give_no_growth": {"left_on_each_nm2": {"O*": 16, "MoO(Cp)*": 2.3, "H*": 0.16, "MoCp(CO)2*": 0.13}, "most_limiting_step": "The face is still slowly filling with C and O, of which the doses remove less than they bring."}}, "RPBE": {"outcomes": {"50 to 225 °C": "no growth of Mo, with solid Mo4O11 favoured", "250 °C": "self-limited growth, with solid Mo4O11 favoured", "275 to 650 °C": "self-limited growth"}, "°C": [100, 150, 200, 250, 300, 350, 400], "Mo in a cycle": [0, 0, 0, 0.34, 1.1, 1.1, 1.4], "Mo from the precursor alone, with no sink for its carbon": [0, 0, 0, 0, 0, 0, 0], "Mo from the precursor alone, if its residues can form solids, and its carbon graphite, with no barrier": [0, 0, 0, 0, 0, 2.4, 21], "C left in broken ligands by its first dose": [4.5, 4.5, 4.5, 4.5, 4.6, 5.3, 8.5], "at_225_°C_where_the_cycles_give_no_growth": {"left_on_each_nm2": {"O*": 14, "MoO(Cp)*": 2.4}, "most_limiting_step": "Mo(Cp)* → Mo* + (Cp)*, in the dose and purge of Mo(CH2CHCH2)Cp(CO)2. Its barrier on the bare face is 0.11 eV. Made ten times faster both ways, it raises the growth a few cycles later from 0.024 to 0.14, the most of 42 tried that pile up no residue. Over the last 20 of 200 more cycles the mean growth is 0.31 with that haste, and 0.024 without. It makes a bare adatom, which real growth may not need."}}, "rev-vdW-DF2, if every adsorbate crowds every other": {"50 °C": "no growth of Mo, with solid MoO2 favoured", "75 to 300 °C": "no growth of Mo, with solid C favoured", "325 to 650 °C": "no growth of Mo, with solid MoO2 favoured"}}, "one_simulated_cycle": {"about": "Cycle 78 of rev-vdW-DF2's simulation at 375 °C, on each nm². Only the largest amounts are given.", "doses": [{"dose": "Mo(CH2CHCH2)Cp(CO)2", "gases_given_off_less_taken_up": {"H2(g)": 3.1, "Mo(CH2CHCH2)Cp(CO)2(g)": -1.2, "CO(g)": 0.013}, "left_after_its_purge": {"O*": 14, "C2*": 3.1, "MoCp(CO)2*": 1.2, "C*": 0.53}}, {"dose": "O2", "gases_given_off_less_taken_up": {"CO2(g)": 12, "O2(g)": -12, "H2(g)": 1.4, "CO(g)": 0.083}, "left_after_its_purge": {"O*": 16, "MoO(Cp)*": 0.67}}, {"dose": "H2", "gases_given_off_less_taken_up": {"H2O(g)": 1.2, "H2(g)": 0.52, "CO2(g)": 0.35, "CO(g)": 0.01}, "left_after_its_purge": {"O*": 14, "C*": 1.6, "C2*": 0.7}}]}, "simulated_window_up_to_400_°C": {"rev-vdW-DF2": "325 to 400 °C", "r²SCAN+rVV10": "400 °C", "optB88-vdW": "350 to 400 °C", "RPBE": "275 to 400 °C", "agreement": "All have one, and share 400 °C.", "rev-vdW-DF2, if every adsorbate crowds every other": "none", "what the precursor's own deposition leaves of each window if its carbon can also become graphite with no barrier": {"rev-vdW-DF2": "325 to 400 °C", "r²SCAN+rVV10": "400 °C", "optB88-vdW": "350 to 400 °C", "RPBE": "275 to 300 °C"}, "caveat": "Within rev-vdW-DF2's window, a long dose of the precursor by itself favours solid C. It might go on decomposing on that solid, which the model can't show, so a real window may end far lower.", "solids_within_a_cycle": "At 375 °C rev-vdW-DF2 favours solid C after Mo(CH2CHCH2)Cp(CO)2, by 0.68 eV an atom; and MoO2 after O2, by 1.53 eV an atom; and Mo2C after H2, by 0.07 eV an atom. The model keeps such atoms on top, for another dose to remove, so a real film may be less pure, or that solid.", "self-limited growth, without the window's other conditions": {"rev-vdW-DF2": "200 to 400 °C", "r²SCAN+rVV10": "150 and 200 to 400 °C", "optB88-vdW": "225 to 400 °C", "RPBE": "250 to 400 °C"}}}